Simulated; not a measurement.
{"material": "amorphous SiO₂/largely crystalline HfO₂ with an oxide layer of 75% V and 25% Y", "family": "dipole layers between amorphous silica and largely crystalline hafnia", "design": {"dopant": "V", "codopant": "Y", "share": 25}, "added_cations_1e14_per_cm2": {"V": 5.44, "Y": 1.81}, "method": "Learned potentials made this structure. NEP89 quenched the two films, and PET-MAD relaxed them, and then, with every mass set to 25 u, melted the middle of the stack at 5000 K, held it at 3200 K for 4.5 ps, cooled it to 1400 K in 9 ps and then to 100 K, and relaxed it. r²SCAN at 500 eV (PAW, Γ point, dipole correction) then relaxed it for up to 12 steps, towards 0.12 eV/Å. Atoms tagged 0 stayed where the potentials put them, and those tagged 2 moved as one body. The undoped stacks' and crystalline oxides' values were calculated beforehand in the DFT code, with the same PAW files. A threshold shift is the vacuum step of a blank, which is the same stack with a layer of HfO₂, less this stack's.", "check_against_measurements": "This method missed its check: for six elements, differences between mean shifts were 0.32 V off, where 0.25 was allowed and predicting no change gives 0.44. That supports a large change's direction, and not its size. The other quantities are unchecked. No measured shift was compared for V. Measured with Y alone, in other stacks: −0.14 V for 0.1 nm of its oxide, and −0.22 V for 0.7 nm (Zheng et al., IEEE Transactions on Electron Devices, 2022).", "limits": "There is no silicon channel, gate metal or fixed charge, and the layer was put at the interface by hand. The potentials have no explicit long-range electrostatics. PET-MAD's energies favour large dipoles more than r²SCAN's do, so it probably exaggerates differences between layers. The slab's free faces can set its gap. The melt's height is fixed by an assumed volume for each oxide, which the added thickness mostly repeats.", "note": "This is one small glass. Its step scatters from glass to glass by 0.6 to 1.2 V, depending on the layer, so only the mean of many is a prediction. A state's shares are as the DFT code divides it among the atoms, and another division would give other shares.", "zero_of_the_shifts": "The blank only adds HfO₂ to HfO₂, which should shift nothing, yet its vacuum step lies 0.26 ± 0.05 V from that of the stack with no layer, for an unknown cause. So the zero of these shifts is unsure by about that much, and those from the blank were mostly more negative than the measured ones.", "threshold_shift_of_all_cells_V": {"mean": -0.318, "standard_error": 0.074, "cells": 126, "mean_from_the_stack_with_no_layer": -0.05}, "r2SCAN": {"vacuum_step_hafnia_less_silica_eV": 0.009, "slab_gap_eV": 0.885, "highest_filled_state_shares": {"O": 0.95, "Si": 0.0, "Hf": 0.05, "Y": 0.0, "V": 0.0}, "lowest_empty_state_shares": {"O": 0.24, "Si": 0.01, "Hf": 0.01, "Y": 0.01, "V": 0.73}, "threshold_shift_V": -1.831, "largest_force_left_eV_per_angstrom": 0.096, "dopants": {"V": {"effective_coordination_number": 3.9, "oxygen_bond_angstrom": 1.728, "share_of_its_oxygens_on_Si": 0.17, "share_of_its_oxygens_on_Hf": 0.54}, "Y": {"effective_coordination_number": 4.48, "oxygen_bond_angstrom": 2.22, "share_of_its_oxygens_on_Si": 0.3, "share_of_its_oxygens_on_Hf": 0.4}}, "Si_O_Si_bridges": 43, "oxygens_on_one_Si": 10, "O_O_bonds": 0}, "structure_from_the_learned_potentials": {"cell_angstrom": [10.5, 10.5, 30.0], "elements": "O O Si O O O O O O Si Si Si Si O O Si O Si O O O Si Si O O Si O O Si O O O O Si O Si Si O O Si O O O O O O O O Si O O O Si O O O O Si Si Si Si O Si Si O O O O O Si O O Hf O O Hf O Hf Hf O O O Hf Hf O O Hf O Hf O Hf O O O Hf O Hf O O O O O Hf O O O O O O O O O O O O O O O O Hf O O Hf Hf O O O Hf O O Hf Hf O O O Hf O O Hf Hf O Hf Hf Hf Y V O O O O V O O O O O O V O O V O O O Y O O O V V", "tags": "11001001010010001110111011101010100111100110100101100101011000010011101021212121212121112222221211111221222211121111211111121122221122221221212211111111111111111111111111", "positions_angstrom": [[5.813, 9.224, 17.596], [4.321, 8.271, 10.02], [0.344, 5.976, 6.322], [9.718, 9.804, 5.51], [3.439, 4.925, 10.264], [4.152, 6.838, 8.008], [7.251, 0.693, 5.394], [8.599, 4.18, 11.193], [0.529, 8.757, 7.629], [6.986, 10.36, 11.469], [0.458, 9.596, 9.001], [3.5, 6.407, 6.582], [7.575, 6.249, 15.295], [6.832, 5.11, 6.872], [0.654, 3.058, 8.053], [5.507, 4.121, 6.74], [6.894, 10.373, 9.866], [9.744, 9.738, 11.751], [7.965, 5.758, 9.202], [6.113, 8.684, 8.014], [2.323, 2.294, 9.819], [4.781, 4.03, 9.817], [7.529, 5.274, 10.662], [4.323, 5.068, 6.125], [0.545, 10.311, 12.482], [3.206, 9.3, 10.554], [6.768, 4.821, 15.117], [5.189, 3.599, 8.248], [0.839, 2.081, 9.292], [5.562, 2.706, 5.868], [8.243, 8.096, 18.55], [8.28, 10.356, 7.598], [5.883, 0.818, 12.137], [6.818, 10.139, 8.281], [4.544, 0.043, 5.478], [2.276, 5.216, 11.387], [2.94, 7.694, 13.112], [6.708, 8.878, 12.089], [9.811, 9.401, 10.132], [5.759, 1.071, 6.032], [3.595, 9.379, 7.629], [7.452, 7.309, 14.119], [4.683, 2.641, 10.616], [9.48, 6.137, 7.251], [4.188, 6.852, 13.614], [8.721, 3.647, 7.602], [3.735, 7.748, 5.62], [1.775, 9.108, 9.867], [0.486, 8.895, 5.995], [10.318, 2.39, 10.514], [9.262, 8.346, 12.475], [1.92, 6.02, 6.799], [4.563, 8.34, 8.433], [8.097, 0.38, 18.834], [1.916, 9.595, 5.55], [6.019, 4.764, 10.553], [0.292, 7.362, 5.425], [7.758, 7.768, 12.599], [3.46, 1.624, 10.751], [8.717, 0.44, 6.126], [3.476, 9.358, 6.0], [0.119, 4.393, 5.843], [10.071, 3.192, 6.837], [10.145, 3.76, 11.352], [9.642, 1.796, 6.125], [0.574, 0.648, 8.625], [3.173, 9.095, 12.187], [3.852, 0.202, 10.114], [2.178, 6.737, 11.986], [8.234, 5.179, 7.739], [7.562, 6.458, 11.714], [5.866, 0.78, 7.628], [6.616, 5.897, 23.079], [6.288, 8.433, 20.068], [4.868, 7.011, 22.788], [9.492, 6.596, 17.59], [6.615, 4.524, 24.551], [4.85, 6.703, 20.496], [1.369, 3.234, 24.179], [6.614, 0.418, 20.928], [3.118, 4.525, 24.55], [1.437, 7.226, 19.702], [8.368, 8.484, 24.175], [1.34, 5.381, 20.167], [1.37, 9.739, 22.592], [4.142, 0.267, 14.419], [8.327, 4.748, 20.467], [2.522, 4.272, 12.734], [3.116, 5.897, 23.076], [3.117, 9.774, 24.551], [10.118, 0.651, 23.075], [10.117, 4.527, 24.552], [3.118, 2.084, 24.606], [6.618, 7.334, 24.604], [1.583, 9.102, 20.322], [1.369, 4.488, 22.595], [2.202, 0.077, 13.607], [7.655, 2.949, 20.25], [6.806, 1.168, 14.678], [2.8, 7.256, 16.891], [3.724, 8.344, 20.319], [8.366, 4.489, 22.596], [8.368, 3.233, 24.178], [5.351, 6.467, 18.579], [10.118, 2.086, 24.603], [3.117, 7.333, 24.601], [4.868, 1.762, 22.788], [10.118, 7.337, 24.603], [3.232, 2.424, 17.275], [0.572, 5.483, 17.983], [6.859, 6.82, 16.655], [8.366, 9.738, 22.591], [1.851, 9.716, 18.443], [10.085, 9.021, 20.442], [7.107, 2.93, 17.225], [10.462, 8.12, 16.806], [8.367, 7.013, 22.787], [5.242, 3.636, 18.861], [6.664, 5.823, 20.975], [6.769, 1.81, 19.019], [10.398, 3.619, 19.938], [8.045, 5.297, 18.506], [6.171, 4.797, 17.484], [6.617, 0.648, 23.078], [1.245, 0.179, 15.592], [3.193, 5.753, 21.012], [10.117, 9.777, 24.544], [1.369, 8.484, 24.175], [4.867, 9.735, 22.594], [1.369, 1.765, 22.788], [8.232, 9.528, 20.239], [4.767, 10.069, 20.478], [4.868, 4.486, 22.593], [6.618, 2.084, 24.604], [6.618, 9.775, 24.55], [4.868, 8.481, 24.177], [9.986, 5.838, 20.953], [8.367, 1.765, 22.787], [3.117, 0.648, 23.079], [2.471, 5.39, 17.081], [1.367, 7.014, 22.786], [1.698, 8.866, 16.686], [10.116, 5.899, 23.079], [4.868, 3.233, 24.177], [4.392, 4.863, 14.31], [0.129, 1.412, 16.273], [0.781, 4.824, 10.84], [10.354, 1.023, 20.784], [10.414, 2.96, 15.491], [4.76, 1.198, 19.167], [3.644, 2.731, 18.775], [10.4, 3.589, 12.964], [5.007, 2.88, 13.762], [2.055, 2.192, 14.304], [0.29, 1.659, 17.978], [2.996, 0.184, 21.018], [2.013, 4.763, 15.181], [6.495, 7.926, 18.199], [9.064, 5.848, 15.77], [2.164, 8.525, 14.309], [5.388, 1.248, 13.783], [8.494, 0.289, 11.907], [2.25, 2.257, 19.88], [9.116, 0.875, 16.077], [8.052, 2.79, 15.323], [4.412, 4.904, 16.47], [2.78, 4.473, 18.839], [2.923, 1.314, 12.206], [1.342, 3.61, 14.05], [0.538, 2.079, 19.699]]}, "structure_after_r2SCAN": {"cell_angstrom": [10.5, 10.5, 30.0], "elements": "O O Si O O O O O O Si Si Si Si O O Si O Si O O O Si Si O O Si O O Si O O O O Si O Si Si O O Si O O O O O O O O Si O O O Si O O O O Si Si Si Si O Si Si O O O O O Si O O Hf O O Hf O Hf Hf O O O Hf Hf O O Hf O Hf O Hf O O O Hf O Hf O O O O O Hf O O O O O O O O O O O O O O O O Hf O O Hf Hf O O O Hf O O Hf Hf O O O Hf O O Hf Hf O Hf Hf Hf Y V O O O O V O O O O O O V O O V O O O Y O O O V V", "tags": "11001001010010001110111011101010100111100110100101100101011000010011101021212121212121112222221211111221222211121111211111121122221122221221212211111111111111111111111111", "positions_angstrom": [[5.807, 9.15, 17.556], [4.319, 8.257, 10.015], [0.344, 5.976, 6.322], [9.718, 9.804, 5.51], [3.434, 4.898, 10.253], [4.152, 6.838, 8.008], [7.251, 0.693, 5.394], [8.596, 4.103, 11.101], [0.529, 8.757, 7.629], [6.985, 10.309, 11.462], [0.458, 9.596, 9.001], [3.5, 6.407, 6.582], [7.591, 6.185, 15.254], [6.832, 5.11, 6.872], [0.654, 3.058, 8.053], [5.507, 4.121, 6.74], [6.896, 10.376, 9.86], [9.743, 9.718, 11.737], [7.955, 5.765, 9.193], [6.113, 8.684, 8.014], [2.36, 2.274, 9.79], [4.785, 4.017, 9.818], [7.538, 5.239, 10.646], [4.323, 5.068, 6.125], [0.548, 10.304, 12.441], [3.211, 9.292, 10.546], [6.777, 4.768, 15.024], [5.189, 3.599, 8.248], [0.868, 2.074, 9.284], [5.562, 2.706, 5.868], [8.253, 8.038, 18.496], [8.28, 10.356, 7.598], [5.854, 0.727, 12.137], [6.818, 10.139, 8.281], [4.544, 0.043, 5.478], [2.256, 5.186, 11.363], [2.925, 7.653, 13.073], [6.742, 8.803, 12.027], [9.804, 9.385, 10.117], [5.759, 1.071, 6.032], [3.595, 9.379, 7.629], [7.482, 7.283, 14.105], [4.708, 2.629, 10.619], [9.48, 6.137, 7.251], [4.162, 6.794, 13.569], [8.721, 3.647, 7.602], [3.735, 7.748, 5.62], [1.778, 9.112, 9.862], [0.486, 8.895, 5.995], [10.363, 2.348, 10.521], [9.29, 8.324, 12.463], [1.92, 6.02, 6.799], [4.563, 8.34, 8.433], [8.14, 0.33, 18.776], [1.916, 9.595, 5.55], [6.015, 4.766, 10.553], [0.292, 7.362, 5.425], [7.797, 7.72, 12.586], [3.485, 1.606, 10.745], [8.717, 0.44, 6.126], [3.476, 9.358, 6.0], [0.119, 4.393, 5.843], [10.071, 3.192, 6.837], [10.149, 3.736, 11.32], [9.642, 1.796, 6.125], [0.574, 0.648, 8.625], [3.181, 9.066, 12.171], [3.872, 0.185, 10.102], [2.16, 6.716, 11.934], [8.234, 5.179, 7.739], [7.638, 6.383, 11.734], [5.866, 0.78, 7.628], [6.616, 5.845, 23.011], [6.291, 8.379, 20.016], [4.867, 6.959, 22.72], [9.502, 6.513, 17.545], [6.615, 4.472, 24.483], [4.849, 6.661, 20.447], [1.369, 3.182, 24.111], [6.609, 0.382, 20.836], [3.118, 4.473, 24.482], [1.421, 7.171, 19.611], [8.368, 8.432, 24.107], [1.351, 5.336, 20.123], [1.37, 9.687, 22.524], [4.116, 0.185, 14.425], [8.317, 4.709, 20.421], [2.489, 4.238, 12.702], [3.116, 5.845, 23.008], [3.117, 9.722, 24.483], [10.117, 0.599, 23.007], [10.117, 4.475, 24.484], [3.117, 2.032, 24.537], [6.617, 7.282, 24.536], [1.569, 9.043, 20.271], [1.369, 4.436, 22.527], [2.201, 0.03, 13.586], [7.705, 2.896, 20.168], [6.774, 1.069, 14.671], [2.785, 7.22, 16.85], [3.717, 8.296, 20.22], [8.365, 4.437, 22.528], [8.368, 3.181, 24.11], [5.362, 6.421, 18.526], [10.117, 2.034, 24.535], [3.116, 7.281, 24.533], [4.867, 1.71, 22.72], [10.117, 7.284, 24.535], [3.264, 2.406, 17.186], [0.576, 5.398, 17.918], [6.871, 6.756, 16.604], [8.366, 9.686, 22.523], [1.784, 9.679, 18.39], [10.077, 8.946, 20.406], [7.105, 2.874, 17.18], [10.429, 8.047, 16.728], [8.367, 6.961, 22.719], [5.249, 3.595, 18.832], [6.666, 5.774, 20.907], [6.79, 1.731, 18.996], [10.439, 3.553, 19.89], [8.031, 5.25, 18.452], [6.176, 4.733, 17.457], [6.617, 0.596, 23.01], [1.234, 0.125, 15.541], [3.192, 5.721, 20.947], [10.116, 9.725, 24.476], [1.368, 8.432, 24.107], [4.867, 9.683, 22.526], [1.369, 1.713, 22.72], [8.238, 9.468, 20.175], [4.75, 10.018, 20.404], [4.868, 4.434, 22.525], [6.618, 2.032, 24.536], [6.618, 9.723, 24.482], [4.868, 8.429, 24.109], [9.982, 5.784, 20.875], [8.367, 1.712, 22.719], [3.117, 0.596, 23.011], [2.483, 5.351, 17.055], [1.367, 6.962, 22.718], [1.657, 8.811, 16.649], [10.116, 5.847, 23.011], [4.868, 3.181, 24.109], [4.417, 4.81, 14.28], [0.117, 1.367, 16.197], [0.768, 4.807, 10.787], [10.397, 0.948, 20.693], [10.373, 2.91, 15.393], [4.754, 1.14, 19.073], [3.672, 2.671, 18.7], [10.384, 3.591, 12.927], [4.998, 2.804, 13.772], [2.039, 2.148, 14.277], [0.31, 1.664, 17.877], [2.994, 0.136, 20.942], [1.983, 4.708, 15.161], [6.508, 7.86, 18.161], [9.075, 5.758, 15.722], [2.13, 8.472, 14.256], [5.36, 1.166, 13.785], [8.484, 0.256, 11.907], [2.276, 2.186, 19.779], [9.103, 0.819, 16.029], [8.017, 2.729, 15.287], [4.424, 4.878, 16.414], [2.809, 4.43, 18.791], [2.941, 1.284, 12.196], [1.314, 3.567, 14.038], [0.564, 2.022, 19.62]]}, "run_times": ["melt and quench of 2 cells with the learned potential PET-MAD, 64 runs (170 atoms): 2,615 to 6,395 s each on 4 vCPUs (AMD EPYC, Intel Xeon).", "r²SCAN relaxation, 128 runs (170 atoms): 99 to 728 s each on 16 vCPUs (AMD EPYC, Intel Xeon).", "HSE06 single point, 4 runs (170 atoms): 606 to 1,028 s each on 16 vCPUs (AMD EPYC, Intel Xeon)."]}